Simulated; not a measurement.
{"formula": "Hf2Cu2Ga", "space_group": "P4/mbm", "property": "optical response and colour of a metal", "method": {"name": "r²SCAN", "program": "dft", "known_error": "In our tests on 21 metals, its reflectance near 633 nm missed the measured one by 4 percentage points in the median, but by 19 to 28 in copper, TiN and AuAl₂, and in an earlier test by 38 in VN."}, "notes": ["The spectrum is that of independent particles, without local fields or spin–orbit coupling. The free electrons' damping isn't calculated, but taken as 0.1 eV. The transitions between bands are smeared by 0.1 eV, and their lifetimes, which would smooth peaks and dips, are left out.", "A reflectance is a flat surface's at normal incidence, and the colour is that of its mirror reflection in daylight. They and ε are means over polarisations. The film is free-standing and has that mean ε, and the sunlight is AM1.5G. The sphere is far smaller than the wavelength, and a value for a range is a mean over photon energy.", "r²SCAN puts the filled d bands of Cu too high, so any transitions from them begin too low, in a true metal by some tenths of an eV.", "The lowest plasmon is taken as the first energy at which ε₁ rises through zero with an ε₂ under 2, or under 5 if that zero is sharp. The strongest peak of energy loss can lie far higher. Over 8 eV ε₁ often grazes zero, so the plasmon can be many eV wide, and another zero could have counted. Its energy hasn't been tested against measurement."], "structure": {"cell": {"a": 6.509, "c": 3.867}, "sites": [["Hf", "4g", 0.17, 0.67, 0], ["Cu", "4h", 0.3693, 0.8693, 0.5], ["Ga", "2b", 0, 0, 0.5]], "relaxed_in": "r²SCAN", "starting_structure": "a calculated one from the Alexandria database"}, "values": {"unscreened_plasma_energy_of_free_electrons_eV": 3.57, "least_unscreened_plasma_energy_over_polarisations_eV": 2.76, "polarisation_of_plasmon_and_onset": "along c", "lowest_plasmon_eV": 15.99, "interband_onset_eV": null, "reflectance_percent": {"450 nm": 53, "550 nm": 54, "633 nm": 55, "650 nm": 55}, "permittivity_at_633_nm": {"ε1": -0.03, "ε2": 22}, "interband_ε2": {"0.5 eV": 69, "0.75 eV": 40, "1 eV": 33, "1.25 eV": 27, "1.5 eV": 27, "2 eV": 22, "3 eV": 11, "5 eV": 10}, "plasmonic_quality_−ε1/ε2_at_633_nm": 0.0, "colour_CIELAB": {"L*": 79, "a*": 1, "b*": 1, "C*": 2}, "sunlight_absorbed_by_an_opaque_piece_percent": 41, "daylight_through_a_10_nm_film_percent": 22, "width_of_hyperbolic_range_eV": 0.0, "absorption_of_a_small_sphere_in_water_um2_per_um3": {"400 to 700 nm": 17, "700 to 1350 nm": 5.0}, "mean_interband_ε2_from_800_to_2500_nm": 36}, "ground_state": {"method": "r²SCAN", "program": "dft", "energy_above_hull_meV_per_atom": 46, "magnetic_order": "none"}, "notes_on_the_results": {"notes": ["The free electrons' plasma energy is 3.57 eV (2.8 across c and 4.8 along c). The plasmon is given for light polarised along c, where the crystal conducts best. That polarisation's ε₁ first rises through zero at 3.54 eV, but with an ε₂ of 7.7 that is too damped to count as a plasmon. The lowest zero that is sharp, or has little loss, is the plasmon at 15.99 eV.", "Up to 8 eV, the mean ε₂ of the transitions between bands has a local peak of 11 at 4.8 eV. For light polarised along c, the ε₂ of the transitions between bands is already over 1 at 0.3 eV, the lowest energy that is looked at, so no onset is given. A clear window, in which it stays under 1 just above the plasmon, is looked for only where the plasmon lies under 5 eV.", "At 633 nm, by axis, ε is 0.72 + 25i across c and −1.5 + 15i along c. Depending on the polarisation, it reflects 57% across c and 51% along c, a contrast of 6 points.", "The absorption of a small sphere of it in water has no strong, clear peak between 0.5 and 5 eV, but rises to 47 μm² per μm³ by 5 eV. The sphere's plasmon needs ε₁ near −3.5 and a small ε₂.", "From 0.73 eV to 2.02 eV, ε₁ is negative for one polarisation and positive for another, and that is the widest of several such stretches. But to count as hyperbolic it has to be larger in size than ε₂ in both, and no such range is 0.05 eV wide. Within that stretch it comes nearest at 1.28 eV, where ε is 8.3 + 31i across c and −17 + 21i along c."]}, "run_times": {"this_property": ["r²SCAN single point with independent-particle optics (10 atoms, 350 k-points, 175-point k-mesh for the optics, 174 bands, k·p interpolation between the k-points): 67 s on 4 vCPUs (Intel Xeon)."]}}